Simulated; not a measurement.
{"formula": "Rb2TcBr5Cl", "space_group": "I4mm", "property": "refractive index and optical absorption", "method": {"name": "r²SCAN+rVV10 by independent particles, moved to HSE06's gap, without excitons, local fields, phonons or spin–orbit coupling", "program": "dft", "known_error": "We have no test on magnets, and in our tests on 54 other crystals with direct gaps over 1.2 eV, it missed the refractive index measured below the gap by 3% on average."}, "notes": ["In a magnet one shift for all transitions is crude, and those within an ion's own shell, which colour many such crystals, are missing.", "The onsets share the error of HSE06's gap. In our one test on a magnet of a 4d or 5d metal HSE06's gap was about 2 eV wider than the measured one, and in 44 magnetic insulators of 3d metals it missed by 0.7 eV on average.", "The remaining notes are on the crystal's structure and ground state.", "Without a U, the gap in r²SCAN+rVV10 of a compound with moments on an open d shell can be several times too narrow.", "r²SCAN+rVV10 can choose the wrong magnetic order, or give one to a crystal that really has none."], "caution": "Some of these results are doubtful; see the notes after them.", "structure": {"cell": {"a": 7.319, "c": 10.292}, "sites": [["Rb", "4b", 0, 0.5, 0], ["Tc", "2a", 0, 0, 0.2486], ["Br", "2a", 0, 0, 0.4925], ["Br", "8c", 0.2434, 0.2434, 0.25], ["Cl", "2a", 0, 0, 0.0186]], "relaxed_in": "r²SCAN+rVV10", "starting_structure": "a calculated one from the Alexandria database"}, "values": {"refractive_index_at_long_wavelengths": 2.03, "electronic_permittivity": 4.12, "refractive_index_at_589_nm": 2.17, "refractive_index_at_589_nm_by_polarisation": {"across c": 2.2, "along c": 2.12}, "birefringence_at_long_wavelengths": 0.054, "birefringence_at_589_nm": 0.081, "abbe_number": null, "onset_of_direct_absorption_at_1_per_μm_eV": 2.93, "onset_above_band_gap_eV": 0.26, "onset_of_direct_absorption_at_10_per_μm_eV": 3.0, "direct_absorption_at_589_nm_per_μm": 0, "efficiency_of_an_ideal_solar_cell_0.5_μm_thick_by_direct_absorption_percent": 6.3}, "ground_state": {"method": "r²SCAN+rVV10", "program": "dft", "energy_above_hull_meV_per_atom": 3, "magnetic_order": "antiferromagnetic"}, "notes_on_the_results": {"notes": ["Every transition is moved up by 0.83 eV, which makes the least direct gap 2.67 eV, as in HSE06. That is also its band gap, to within 0.02 eV.", "The transition across r²SCAN+rVV10's least direct gap is forbidden or nearly so: its Kane energy 2|p|²/m is under 0.01 eV. The first transition at that point whose mean Kane energy is 1 eV or more lies 1.43 eV higher.", "Some polarisation reaches 1 per μm at 2.73 eV, and at 2.95 eV all of them do, a spread of 0.21 eV. By axis, it is first reached at 2.94 eV across c and 2.73 eV along c.", "Up to 10 eV, the mean ε₂, smoothed by 0.1 eV, has 5 peaks, of which the lowest in energy and the most prominent are 3.8 at 4.3 eV, 3.4 at 6.0 eV, 2.5 at 6.8 eV and 4.5 at 9.4 eV.", "The mean index rises by 0.1627 from 656 to 486 nm, for an Abbe number of 7.2, which doesn't count, since the crystal absorbs at or near those wavelengths.", "Sunlight (AM1.5G) offers 4.4 mA/cm² above the band gap of 2.66 eV, of which a film 500 nm thick on a mirror, with no reflection at its front, absorbs 2.9. With only the radiative loss of a perfect absorber with that gap, a film's efficiency would be 6.3%.", "The order of its spins splits polarisations that the given structure makes alike, so the spread of the onsets is unsure, and the birefringence may owe something to that order."]}, "run_times": {"this_property": ["HSE06 single point with band energies (18 atoms, 16 k-points, bands at 4 k-points, spin-polarised): 57 s on 16 vCPUs (AMD EPYC).", "r²SCAN+rVV10 single point with independent-particle optics (18 atoms, 72 k-points, 36-point k-mesh for the optics, 181 bands, k·p interpolation between the k-points, spin-polarised): 80 s on 16 vCPUs (AMD EPYC).", "r²SCAN+rVV10 single point with independent-particle optics (18 atoms, 72 k-points, 1 k-point for the optics, 45 empty bands, spin-polarised): 61 s on 16 vCPUs (AMD EPYC).", "Together these used 53 vCPU-minutes."]}}